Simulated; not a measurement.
{"step": "Ti(NH3)Br3* → Ti(NH2)Br3* + H*", "face": "TiN(100)", "about": "Part of a network of reactions for the thermal atomic layer deposition of TiN on itself. The slab was cut from the crystal at rev-vdW-DF2's lattice (a = 4.230 Å), and is 6.4 Å thick, with its lowest 50% of atoms held and N and Ti outermost. In rev-vdW-DF2 it had the lowest surface energy of 6 endings with the film's own formula, of 6 low-index faces that aren't polar, each in its smallest cell. In rev-vdW-DF2's tests of this slab with Cl, CO and an adatom, a finer k-mesh than the energies' moved an energy of adsorption by up to 0.03 eV (1.4%), a wider cell (where the site was the same) by 0.010 eV (0.5%), and more held layers by 0.12 eV (6.2%), where the percentages are of those energies' mean size. Its low work function can bring the program's warning of density in the vacuum, but 7.5 Å more vacuum moved the energies of NH₃, NH₂ and Br by under 0.001 eV (0.1% of their binding). Vibrations are taken on a rigid slab, so by the reduced mass the stretch of a bond to one of its N, other than H's, can be a quarter or more too low.", "method": "Plane-wave PAW DFT in our DFT code. rev-vdW-DF2 made the structures and vibrations, from starts that learned potentials proposed, and r²SCAN+rVV10, optB88-vdW and RPBE are single points on those structures. optB88-vdW is close kin to rev-vdW-DF2, so their agreement shows little, and RPBE has no dispersion, so it binds large fragments too weakly. A star marks what is adsorbed. Each fragment is alone in its cell on a clean face, where a film that grows is crowded and rough. Energies are electronic, with no zero-point energy unless they say so. The slab is Ti48N48, with its lowest 48 atoms held, in a cell of 1.07 nm² by 22.5 Å, with a dipole correction. Its k-mesh is 2×2 shifted for structures and 3×3 for energies, which are extrapolated from a Gaussian smearing of 0.2 eV. Each energy had a search for lower electronic states. rev-vdW-DF2's also tested for a magnet, and the other methods have spin only where it found one. Wavenumbers are with the slab held still, so by the reduced mass the stretch of a bond to one of its atoms is too low, by up to about half where that atom is much the lighter. Reactants and products are each at their lowest found, and apart, from runs that aren't among those timed here. Atoms count as bonded within 1.22 times the sum of their covalent radii plus 0.1 Å, and hollows of different stacking aren't told apart.", "search": "The learned potential PET-MAD began 18 scans and 40 guesses with the bonds half made, and refined the lowest, which it also tried at 24 other places. Another learned potential climbed from 32 copies of the lowest tops. DFT tried 2 of the lowest paths, and a lower one may exist. Moves between sites and conformers are taken to be faster than the step. One calculator jumped between all these structures, which is the likely cause of any warning on its trajectory's energy.", "known_errors": ["Against 15 barriers of small molecules on Ru, Rh, Ir and NiAl, derived from measurements (three are those of functionals that match molecular beams, one of them RPBE), the mean absolute error was 0.41 eV (46% of the mean size) in rev-vdW-DF2, 0.50 (55%) in r²SCAN+rVV10, 0.35 (39%) in optB88-vdW and 0.16 (18%) in RPBE. On average rev-vdW-DF2 put the 7 from the gas 0.56 eV (77%) too low, the 5 splittings on the surface 0.29 eV (31%) too low and the 3 recombinations 0.28 eV (22%) too high. In rev-vdW-DF2, 29 differences between them of over 0.2 eV (0.87 on average) were 58% off, and 86% had the right sign. So rev-vdW-DF2 missed our pass mark (0.2 eV and 25%, with differences under 50% off and 85% right in sign). RPBE met it. Trends between faces are barely tested. No measured case had a halogen, a precursor or a large ligand, or was on Mo or a silicide.", "In all 26 whole reactions that were checked against tabulated enthalpies (of metal halides, carbonyls and RuO₄), all four methods put the way from the gaseous precursor to the film too far uphill, by a mean 1.6 to 1.9 eV a molecule (47% to 57% of the mean size). Their spread doesn't show this error, and how it's shared among the steps is unknown.", "A random 162 steps were searched again on PET-MAD alone, about three times as hard and from another seed. In rev-vdW-DF2 its top was over 0.1 eV lower (about 14% of a typical barrier) in 24, and that much higher in 11. Only 10 of the lower ones were converged saddles that lead to the products, and those were at most 0.5 eV lower.", "As a test of the program alone, VASP made r²SCAN+rVV10 single points on the same structures for 1099 steps of smaller fragments without spin. Its barriers differed from our DFT code's by a mean 0.004 eV (0.6% of their mean size), and by at most 0.03."], "outcome": "The top is a saddle that was converged on DFT's forces, with a negative curvature along its mode. DFT relaxations from its two sides gave the structures before and after it. Those could stop at 0.05 eV/Å, so either may be a shelf and no true minimum.", "top_above_the_reactants_eV": {"rev-vdW-DF2": 0.47, "r²SCAN+rVV10": 0.58, "optB88-vdW": 0.52, "RPBE": 0.61, "range": "0.14 eV, 26% of their mean size (0.11 eV without RPBE)"}, "reaction_energy_eV": {"rev-vdW-DF2": -0.56, "r²SCAN+rVV10": -0.71, "optB88-vdW": -0.67, "RPBE": -0.52, "range": "0.19 eV, 31% of their mean size (0.15 eV without RPBE)", "signs": "agree"}, "rates": {"about": "By transition-state theory, at kT/h over the highest in free energy of the top and the two sides, with no tunnelling, diffusion or count of equivalent paths. Where two fragments meet, a constant is per site, and is to be multiplied by both coverages. The adsorbate's atoms vibrate harmonically on a rigid slab, with imaginary modes and those under 50 cm⁻¹ raised to that, which understates the entropy of what is loosely bound.", "°C": [200, 300, 400], "forward": {"rev-vdW-DF2_zero_point_change_to_the_top_eV": -0.13, "rev-vdW-DF2_prefactor_over_the_top_at_300_°C_per_s": "1.2e+12", "log10_rate_constant_per_s": {"rev-vdW-DF2": [8.5, 9.1, 9.6], "r²SCAN+rVV10": [7.3, 8.1, 8.7], "optB88-vdW": [8.0, 8.7, 9.2], "RPBE": [7.0, 7.9, 8.5], "range": [1.5, 1.2, 1.1], "range_without_RPBE": [1.2, 1.0, 0.9]}}, "backward": {"rev-vdW-DF2_zero_point_change_to_the_top_eV": 0.02, "rev-vdW-DF2_prefactor_over_the_top_at_300_°C_per_s": "7.1e+12", "log10_rate_constant_per_s": {"rev-vdW-DF2": [1.6, 3.6, 5.0], "r²SCAN+rVV10": [-1.2, 1.3, 3.0], "optB88-vdW": [0.0, 2.2, 3.8], "RPBE": [0.5, 2.7, 4.2], "range": [2.8, 2.3, 2.0], "range_without_RPBE": [2.8, 2.3, 2.0]}}}, "in_rev-vdW-DF2": {"apart": {"Ti(NH3)Br3*": "Ti to 1 N and 4 Ti; Br to 1 Ti (×3); N to 1 Ti", "Ti(NH2)Br3*": "Ti to 1 N and 4 Ti; Br to 1 Ti (×3); N to 1 Ti", "H*": "H to 1 Ti"}, "along_the_path": {"before": {"eV_against_the_top_on_the_structures_mesh": -0.48, "parting_N5–H8_Å": 1.04, "bonded": "Ti to 1 N and 4 Ti; Br to 1 Ti (×3); N to 1 Ti"}, "top": {"eV_against_the_top_on_the_structures_mesh": 0.0, "parting_N5–H8_Å": 1.37, "bonded": "Ti to 1 N and 4 Ti; Br to 1 Ti (×3); N to 1 Ti; H to 1 Ti"}, "after": {"eV_against_the_top_on_the_structures_mesh": -0.58, "parting_N5–H8_Å": 2.3, "bonded": "Ti to 1 N and 4 Ti; Br to 1 Ti (×3); N to 1 Ti; H to 1 N"}}, "at_the_top": {"bonds_to_the_slab_Å": {"Ti1–N(s)": [1.95], "Ti1–Ti(s)": [2.83, 3.01, 3.02, 3.11], "Br2–Ti(s)": [2.67], "Br3–Ti(s)": [2.75], "Br4–Ti(s)": [2.75], "N5–Ti(s)": [2.24], "H8–Ti(s)": [1.95]}, "own_bonds_Å": {"Ti1–Br2": 2.58, "Ti1–Br3": 2.53, "Ti1–Br4": 2.53, "Ti1–N5": 2.26, "N5–H6": 1.03, "N5–H7": 1.03}, "bader_charge_e": -0.41, "bader_charges_e": {"Ti1": 1.59, "Br2": -0.63, "Br3": -0.63, "Br4": -0.63, "N5": -1.23, "H6": 0.37, "H7": 0.36, "H8": 0.39}, "work_function_eV": {"clean": 3.17, "with_it": 3.91}, "d_band_centre_of_the_bonded_atoms_when_clean_eV": 0.79, "largest_move_of_a_slab_atom_Å": 0.15, "wavenumbers_cm-1": "1421i 50 63 65 95 102 105 114 124 156 194 216 282 318 381 417 540 689 777 1288 1469 1550 3327 3415", "structure_Å": "Ti1 0.00 0.00 2.01; Br2 0.48 -2.45 2.65; Br3 2.37 0.57 2.68; Br4 -2.41 -0.39 2.67; N5 -0.44 2.22 2.12; H6 -1.30 2.26 2.68; H7 0.33 2.58 2.68; H8 -0.65 3.25 1.25; Ti(s) -0.37 1.87 -0.09; Ti(s) 2.20 0.24 -0.05; Ti(s) -2.12 -0.62 -0.05; Ti(s) 0.45 -2.32 -0.02; N(s) 0.04 -0.20 0.06"}}, "run_times": ["a search for a fragment's poses with the learned potential PET-MAD (104 atoms): 526 s on 16 vCPUs (AMD EPYC).", "a search for a step's saddles with the learned potential PET-MAD (104 atoms): 1,086 s on 16 vCPUs (Intel Xeon).", "rev-vdW-DF2 search for a saddle and its ends in our DFT code, with the learned potential PET-MAD choosing the steps (104 atoms): 490 s on 16 vCPUs (AMD EPYC).", "rev-vdW-DF2 relaxation of a slab in our DFT code (96 atoms): 72 s on 16 vCPUs (Intel Xeon).", "rev-vdW-DF2 single point on a slab in our DFT code, with a search for lower electronic states, 3 runs (96 to 104 atoms): 50 to 509 s each on 16 vCPUs (AMD EPYC, Intel Xeon).", "r²SCAN+rVV10 single point on a slab in our DFT code, with a search for lower electronic states, 2 runs (96 to 104 atoms): 131 to 214 s each on 16 vCPUs (AMD EPYC).", "optB88-vdW single point on a slab in our DFT code, with a search for lower electronic states, 2 runs (96 to 104 atoms): 60 to 105 s each on 16 vCPUs (AMD EPYC, Intel Xeon).", "RPBE single point on a slab in our DFT code, with a search for lower electronic states, 2 runs (96 to 104 atoms): 47 to 53 s each on 16 vCPUs (Intel Xeon).", "searches for saddles and their ends with a learned potential, and not DFT (104 atoms): 16 s on one shared H100.", "rev-vdW-DF2 force constants of an adsorbate by finite differences in our DFT code, 2 runs (104 atoms): 343 to 372 s each on 16 vCPUs (AMD EPYC)."]}